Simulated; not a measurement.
{"formula": "Ti5CuGa3", "space_group": "P6_3/mcm", "property": "Bader charges", "method": {"name": "r²SCAN, with Bader's analysis of the density", "program": "our DFT code", "known_error": "In our tests on over 100 crystals, our DFT code's and VASP's mean charges of an element differed by 0.01 e in the median, and by about 0.3 e at most, in perchlorates, where our DFT code's match a calculation with all the electrons."}, "notes": ["Sites are numbered by element in the order of the structure's list, and are given only where an element's atoms differ by 0.05 e or more.", "A Bader charge is not an oxidation state: in a salt it's usually smaller, and in an alloy it also counts how the atoms share the space.", "Our own script averages the atoms' charges, and gives any maximum of the density on a bond between two like atoms of a non-metal or metalloid to those atoms.", "Electrons between the atoms, as in an electride, count as an atom's unless the density has a maximum there.", "The remaining notes are on the crystal's structure and ground state.", "r²SCAN can give a metal moments that are too large, or that the real one lacks, and can choose the wrong order."], "caution": "The crystal's structure or ground state is in some doubt; see the notes after the results.", "structure": {"cell": {"a": 7.779, "c": 5.35}, "sites": [["Ti", "4d", "1/3", "2/3", 0], ["Ti", "6g", 0.2977, 0, 0.25], ["Cu", "2b", 0, 0, 0], ["Ga", "6g", 0.636, 0, 0.25]], "relaxed_in": "r²SCAN", "starting_structure": "a calculated one from the Alexandria database"}, "values": {"mean_charges_e": {"Ti": 1.04, "Cu": -0.69, "Ga": -1.5}, "charges_of_unlike_sites_e": {"Ti1": 0.91, "Ti2": 1.13}, "mean_basin_volumes_Å3": {"Ti": 12.0, "Cu": 16.1, "Ga": 21.4}}, "ground_state": {"method": "r²SCAN", "program": "our DFT code", "energy_above_hull_meV_per_atom": 43, "magnetic_order": "antiferromagnetic", "kind_of_order_is_decided_in_this_method": false}, "notes_on_the_results": {"notes": ["The remaining notes are on the crystal's structure and ground state.", "The magnetic order is undecided, since the lowest states are too close to rank with confidence."]}, "run_times": {"this_property": ["Our DFT code, r²SCAN single point with Bader charges (18 atoms, 441 k-points, spin-polarised): 94 s on 16 vCPUs (AMD EPYC)."]}}